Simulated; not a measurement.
{"formula": "La2AgGaTe5", "space_group": "Cmc2_1", "property": "band gap", "method": {"name": "HSE06, without phonons or spin–orbit coupling, but for the values that name the coupling", "program": "dft", "known_error": "In our tests on 80 compounds of Cu or Ag, HSE06 missed the measured gap by 0.35 eV on average, and was usually too narrow."}, "notes": ["HSE06's band edges were sought on its k-mesh, at points where the ground state's bands lie at or near their edges, and where its own levels pointed to a narrower gap. So a place that symmetry doesn't fix is usually taken from those bands, and is only rough.", "The change that spin–orbit coupling makes to the gap is from HSE06 made self-consistent with it.", "Coordinates of k are in the reciprocal axes of the conventional cell."], "values": {"band_gap_eV": 0.92, "gap_type": "indirect", "valence_top_at": "near k = (0.17, 1, 0)", "conduction_bottom_at": "zone-boundary point k = (0, 1, 0)", "least_direct_gap_eV": 1.03, "least_direct_gap_at": "zone-boundary point k = (0, 1, 0)", "band_gap_with_spin_orbit_eV": 0.82, "least_direct_gap_with_spin_orbit_eV": 0.92}, "structure": {"cell": {"a": 4.332, "b": 19.731, "c": 12.774}, "sites": [["Ag", "4a", 0, 0.2228, 0], ["La", "4a", 0, 0.1185, 0.3383], ["La", "4a", 0, 0.1283, 0.7224], ["Ga", "4a", 0, 0.4282, 0.5674], ["Te", "4a", 0, 0.0415, 0.9557], ["Te", "4a", 0, 0.2879, 0.3511], ["Te", "4a", 0, 0.3132, 0.6675], ["Te", "4a", 0, 0.3638, 0.0272], ["Te", "4a", 0, 0.4982, 0.7433]], "relaxed_in": "r²SCAN+rVV10", "starting_structure": "a calculated one from the Alexandria database"}, "ground_state": {"method": "r²SCAN+rVV10", "program": "dft", "energy_above_hull_meV_per_atom": 45, "band_gap_eV": 0.61, "band_gap_with_spin_orbit_eV": 0.54, "magnetic_order": "none"}, "notes_on_the_results": {"notes": ["At their nearest, the two edges' k-points lie 0.24 Å⁻¹ apart."]}, "run_times": {"this_property": ["HSE06 single point with band energies (18 atoms, 24 k-points, bands at 5 k-points): 43 s on 32 vCPUs (AMD EPYC).", "HSE06 single point with band energies (18 atoms, 10 k-points, bands at 2 k-points): 32 s on 16 vCPUs (AMD EPYC).", "HSE06 single point (18 atoms, 24 k-points): 39 s on 32 vCPUs (AMD EPYC).", "HSE06+SOC single point with band energies (18 atoms, 10 k-points, bands at 2 k-points): 3.0 min on 32 vCPUs (AMD EPYC).", "Together these used 2.5 vCPU-hours."]}}